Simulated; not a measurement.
{"formula": "CsTlPu2Cl8", "space_group": "P2/m", "property": "band gap", "method": {"name": "HSE06, without phonons or spin–orbit coupling", "program": "dft", "known_error": "We have no test on such magnets, and in our tests on four magnetic dioxides of actinides HSE06 missed the measured gap by 0.3 eV on average."}, "notes": ["Spin–orbit coupling, which is left out, splits a partly filled f shell, and may change this gap markedly.", "Coordinates of k are in the reciprocal axes of the conventional cell.", "The remaining notes are on the crystal's structure and ground state.", "A partly filled 5f shell has several states in r²SCAN, and a calculation can end in one that is up to 0.1 eV per atom above the lowest, with another gap and another ranking of the magnetic orders.", "r²SCAN puts the filled 5f levels of plutonium too high and the empty ones too low, so the real gap may be much wider than r²SCAN's, as it was by 1.5 to 2 eV in our tests of three dioxides.", "r²SCAN+rVV10 can choose the wrong magnetic order, or give one to a crystal that really has none."], "caution": "The crystal's structure or ground state is in some doubt; see the notes after the results.", "structure": {"cell": {"a": 5.941, "b": 8.58, "c": 7.98, "beta": 88.03}, "sites": [["Cs", "1a", 0, 0, 0], ["Tl", "1b", 0, 0.5, 0], ["Pu", "2l", 0.5, 0.2537, 0.5], ["Cl", "2m", 0.2474, 0, 0.6108], ["Cl", "2n", 0.2419, 0.5, 0.6228], ["Cl", "4o", 0.2951, 0.2647, 0.2092]], "relaxed_in": "r²SCAN+rVV10", "starting_structure": "a calculated one from the Alexandria database"}, "values": {"band_gap_eV": 3.61, "gap_type": "direct", "valence_top_at": "zone-boundary point k = (0.5, 0, 0.5)", "conduction_bottom_at": "zone-boundary point k = (0.5, 0, 0.5)", "least_direct_gap_eV": 3.61, "band_gap_with_spin_orbit_eV": null}, "ground_state": {"method": "r²SCAN+rVV10", "program": "dft", "energy_above_hull_meV_per_atom": 104, "band_gap_eV": 1.1, "band_gap_with_spin_orbit_eV": 0.89, "magnetic_order": "antiferromagnetic"}, "notes_on_the_results": {"notes": ["The valence bands are as high at Γ, to within 0.01 eV.", "HSE06 with spin–orbit coupling isn't set up here for magnets. The change that the coupling makes in r²SCAN+rVV10 would leave a gap of 3.40 eV, but what it does to this partly filled shell there needn't hold in HSE06.", "The remaining notes are on the crystal's structure and ground state.", "The ground state's moments on plutonium are the spins alone, without the orbital moments that spin–orbit coupling brings. The real moments on plutonium, and their order, may be quite different, or they may vanish.", "A run with spin–orbit coupling can settle in several states, so it was started both afresh and from the saved density of a run without the coupling. The start from the density gives the values with the coupling, since it ended 38 meV per Pu atom below the fresh start, which had a gap of 0.88 eV. These starts can't rule out a still lower state. Each run that read the density was on the DFT code, and its time includes a repeat of the run that saved it."]}, "run_times": {"this_property": ["HSE06 single point with band energies, 2 runs (12 atoms, 24 k-points, bands at 5 k-points, spin-polarised): 6.2 to 8.5 min each on 16 vCPUs (Intel Xeon).", "PBEsol+U single point, 2 runs (12 atoms, 8 k-points, spin-polarised): 22 to 37 s each on 4 vCPUs (Intel Xeon).", "PBEsol+U search for the lowest filling of the orbitals (12 atoms, 8 k-points, spin-polarised, light settings): 45 s on 4 vCPUs (Intel Xeon).", "Together these used 4.0 vCPU-hours."]}}